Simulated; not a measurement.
{"formula": "BaAuIn3", "space_group": "I4mm", "property": "relaxed structure and formation energy", "method": {"name": "r²SCAN", "program": "dft", "known_error": "On alloys and other crystals with few anions or none in our tests, it missed measured formation enthalpies by 0.05 eV per atom and volumes by 1.5% on average. Its competing phases and elements may have used any of our builds. Put on one zero, their energies agreed within 0.13 meV per atom in nine of ten, but about one magnetic run in fifty ended in another state."}, "notes": ["A learned potential took the relaxation's first steps, and DFT finished it. No distortion of lower symmetry was looked for, except any that an order of spins or orbitals brings, so the crystal may be unstable against one.", "The values with spin–orbit coupling rest on a further run, with no atom moved. All the others leave it out.", "The hull is built from a list of measured and predicted phases of these elements, in the same method. Most of those were relaxed by a learned potential and then loosely by DFT, which in a few left the potential's cell as it was.", "In our tests the cohesive energies of 22 transition metals missed by 0.4 eV per atom on average, and a compound carries its elements' errors in proportion.", "The states at the Fermi level are averaged over about 0.1 eV.", "A label such as In1 counts that element's sites, in the structure's order.", "The formation energy is relative to bcc Ba, fcc Au and tetragonal In.", "Our list of phases has no other structure of this formula, so none was compared."], "values": {"formation_energy_eV_per_atom": -0.615, "energy_above_hull_meV_per_atom": 0, "cohesive_energy_eV_per_atom": 3.15, "band_gap_eV": 0.0, "states_at_fermi_level_per_eV_per_atom": 0.39, "unenhanced_sommerfeld_coefficient_mJ_per_K2_per_mol_of_atoms": 0.91, "density_g_per_cm3": 8.09, "volume_Å3_per_atom": 27.85, "magnetic_order": "none", "formation_energy_with_spin_orbit_eV_per_atom": -0.625, "band_gap_with_spin_orbit_eV": 0.0, "states_at_fermi_level_with_spin_orbit_per_eV_per_atom": 0.39, "dimensions_of_bonding": 3, "is_polar": true, "nearest_neighbours_Å": {"Au–In": 2.74, "Ba–In": 3.64}, "neighbours": {"Ba": "12 In (4 at 3.64, 4 at 3.78 and 4 at 3.93 Å) and 4 Au at 3.69 Å", "Au": "5 In (1 at 2.74 and 4 at 2.82 Å) and 4 Ba at 3.69 Å", "In1": "1 Au at 2.74 Å, 4 In at 3.01 Å and 4 Ba at 3.64 Å", "In2": "2 Au at 2.82 Å, 6 In (2 at 3.01 and 4 at 3.40 Å) and 4 Ba (2 at 3.78 and 2 at 3.93 Å) [distorted cuboctahedron]"}, "lowest_mixture_of_other_formulas": [{"formula": "Ba2AuIn7", "space_group": "P4mm", "share_of_atoms": 0.667, "formation_energy_eV_per_atom": -0.563, "structure_is_by_analogy": true}, {"formula": "BaAu2In2", "space_group": "Pnma", "share_of_atoms": 0.333, "formation_energy_eV_per_atom": -0.658, "structure_is_from": "the Materials Project"}], "energy_above_that_mixture_meV_per_atom": -20}, "structure": {"cell": {"a": 4.802, "c": 12.078}, "sites": [["Ba", "2a", 0, 0, 0], ["Au", "2a", 0, 0, 0.3805], ["In", "2a", 0, 0, 0.6076], ["In", "4b", 0, 0.5, 0.2579]], "relaxed_in": "r²SCAN", "before_relaxation": {"source": "a guess, made by putting other elements into another crystal's structure, and relaxing or resizing it with learned potentials", "space_group": "I4mm", "cell": {"a": 4.885, "c": 11.682}, "sites": [["Ba", "2a", 0, 0, 0], ["Au", "2a", 0, 0, 0.3733], ["In", "2a", 0, 0, 0.6061], ["In", "4b", 0, 0.5, 0.2564]]}}, "notes_on_the_results": {"notes": ["The relaxed crystal is itself among the listed phases, one built by analogy with a form of SrAuIn₃.", "No moments survive from a start with parallel spins."]}, "run_times": {"relaxation_and_ground_state": ["The learned potential PET-MAD, first guess at the structure, which DFT may not use (5 atoms): 11 s on 4 vCPUs (Intel Xeon).", "r²SCAN single point, 4 runs (5 atoms): from 6 s (200 k-points, light settings) to 12 s (200 k-points, spin-polarised, light settings) on 4 vCPUs (AMD EPYC), summing to 40 s.", "r²SCAN relaxation, 2 runs (5 atoms): 16 s (256 k-points, 5 steps) and 24 s (600 k-points, 4 steps) on 4 vCPUs (AMD EPYC).", "r²SCAN single point with band energies (5 atoms, 400 k-points, bands at 153 k-points): 30 s on 4 vCPUs (AMD EPYC).", "r²SCAN single point with density of states (5 atoms, 147 k-points, 1,176-point k-mesh for the density of states): 19 s on 4 vCPUs (AMD EPYC).", "r²SCAN+SOC single point with density of states (5 atoms, 147 k-points, 1,176-point k-mesh for the density of states): 19 s on 16 vCPUs (AMD EPYC).", "Together these used 14 vCPU-minutes."]}}